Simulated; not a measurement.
{"kind": "the pinning of a ferroelectric domain wall by a point defect", "material": "ZrO₂", "phase": "the polar orthorhombic phase (Pca2₁), with its long axis a, its polar and spacer layers of oxygen stacked along b, and its polar axis c. Its non-polar parent is taken as the cubic fluorite", "condition": "on its own relaxed lattice", "wall": "180° wall on (010), with the tetragonal pattern kept and the polar layers in register", "domains": "B is A under the operation (−a,b,−c) about a cation's site of the cubic fluorite. The tetragonal pattern is the oxygen columns' alternating shift along a.", "route": "As the wall moves, each oxygen stays within its own tetrahedron of cations.", "defect": "Ti in place of Zr, neutral", "site": "at (0, 0, 0) of the non-polar parent's cell", "method": "Plane-wave PAW DFT at 0 K, with no applied field and no zero-point energy, in our DFT code, whose builds are named with the runs below. The main method is r²SCAN+rVV10, on whose forces the structures were relaxed. The periodic cell has 264 sites and two walls, and is 56 Å long. Its vectors are held at the clean cell's, midway through a step. The defect repeats every 7.3 Å along the wall, one to 54 Å², and every energy is for that area. One wall was put at 4 places, 5.1 Å apart. At each, the defect began on its own site, wherever the switching had carried that, and its diffusion wasn't searched. Deep in a domain the defect lies 16.5 Å or more from either wall. Each time DFT relaxed it, the learned potential PET-MAD then relaxed 11 shaken copies, and DFT tried the lowest other forms that it found, and those from the wall's other places, if any. PET-MAD also relaxed up to 8 starts each time with one nearby oxygen moved by about 1 Å. DFT tried up to three low forms from those, and any like forms from the other places, short of a hop, which lowered none of the structures. A wall's stated distance leaves out any slide or lean of under a fifth of a step. At its lowest place, the host's moves and any empty site count from a clean cell whose wall lies only about there, which can shift them by 0.1 Å or more. A climbing elastic band joins each place to the next. It began on the clean wall's path, and on another too where PET-MAD found a lower one from other orders of the moving rows. The values in r²SCAN, PBEsol, LDA and HSE06 are single points on the main method's structures, stretched to each one's own lattice, which tend to agree better than separate relaxations would. At this wall the LDA can favour the form halfway through a step, where it usually has no point. So its barriers, which count from a band's ends, can lie far under its highest climbs, as they did by 21 to 69% in three alloys that are rich in Zr. Our DFT code's energies are on a shifted 2×2×1 k-mesh, at a cutoff of 540 eV (510 in HSE06). Its search for lower electronic states was on for each of those points, which were closed shells, without spin.", "numerical_checks": "For 55 cases in AlN, GaN and ZnO, a cell of 1.5 or 2 times the area, with longer columns, changed 54 bindings by 0.012 eV on average (7% of their mean size, and 0.15 eV at most, though some under 0.04 eV rose by half or more), and one by 0.22 eV, or 46% (GaN's N vacancy with a charge of +3, which took another form in the wider cell). But the barrier through the defect, less the clean wall's, fell in 46 of the 47 that have one, on average by about 100% of its mean size, and in nine enough to change its sign. For three defects in PbTiO₃, at 2.25 times the area, those two changes were 27% and 87%. For six at HfO₂'s Pbca wall, at twice the area, they were 7% and 104%, and for a charged vacancy the second changed sign. At another of HfO₂'s (010) walls three bindings fell by 8 to 38%, most for a charged vacancy that had held the wall partway through a step. So barriers, and such bindings, hold only for the cell that is named. Other walls of fluorites, and the niobates, hadn't been compared so. In 16 cases VASP's bindings on the same structures differed by 4% on average. Three times as many shaken copies changed none of 15 defects in AlN, HfO₂ and PbTiO₃ by over 1 meV, but shakes can miss a lower form altogether. Only fluorites can have had such starts, and the method says if they did. ", "series": ["The 180° wall on (010), with the tetragonal pattern kept and the polar layers in register, moving so that each oxygen stays within its own tetrahedron of cations, in ZrO₂, on its own relaxed lattice, with a defect at (0, 0, 0) of the non-polar parent's cell, in a supercell of 264 sites, changing the defect", "The 180° wall on (010), with the tetragonal pattern kept and the polar layers in register, moving so that each oxygen stays within its own tetrahedron of cations, with Ti in place of a cation, neutral, at (0, 0, 0) of the non-polar parent's cell, in a supercell of 264 sites, changing the crystal"], "lab_check": "No measured wall energy, barrier or binding energy was found for HfO₂ or ZrO₂, so these values are unchecked. Of the first twelve 180° walls calculated in Hf₀.₅Zr₀.₅O₂, the main method's lowest is the one that is locally Pbca, which is the one that has been imaged (PMC8814215). That is a weak test, since earlier calculations agree. A preprint's line scans find more La at two of HfO₂'s walls than in the domains (arXiv:2603.15041), and our mark, set beforehand, was that La paired with a vacancy binds by over 0.05 eV at more than half of the walls. It does so at four of the six that were calculated, one of them by only 0.07 eV, and the other two give no binding, since the vacancy hops. That too is weak, as it tests only a sign, and our rule for telling a hop was settled after those runs.", "frame": "The wall lies in the xy plane, with the domain A above it and B below, and a step moves it upwards, so that B grows. From the non-polar parent, A's cations are shifted against its anions towards +x, and B's towards −x, and at a 90° wall both towards +z as well. A row is a line of atoms along x.", "meanings": "The binding energy is how far the lowest of the wall's places lies below the defect deep in the domain that it prefers. It's about zero or negative for a defect that repels the wall. The highest climb is the largest rise from any place to a later one as the wall passes, where steps beyond those calculated are taken to have the clean barrier.", "binding_energy_eV": {"r²SCAN+rVV10": 0.165, "r²SCAN": 0.189, "PBEsol": 0.135, "LDA": 0.092, "HSE06": 0.222}, "energy_deep_in_B_less_that_deep_in_A_eV": {"r²SCAN+rVV10": 0.0, "r²SCAN": -0.002, "PBEsol": 0.0, "LDA": 0.001, "HSE06": -0.003}, "clean_wall's_barrier_eV": {"r²SCAN+rVV10": 0.096, "r²SCAN": 0.056, "PBEsol": 0.098, "LDA": 0.174, "HSE06": 0.041}, "barrier_of_the_step_through_the_defect_upwards_and_downwards_eV": {"r²SCAN+rVV10": [0.033, 0.093], "r²SCAN": [0.005, 0.062], "PBEsol": [0.042, 0.087], "LDA": [0.092, 0.144]}, "highest_climb_to_pass_the_defect_upwards_and_downwards_eV": {"r²SCAN+rVV10": [0.26, 0.261], "r²SCAN": [0.246, 0.247], "PBEsol": [0.233, 0.233], "LDA": [0.267, 0.266], "HSE06": [0.262, 0.265]}, "as_the_wall_passes": {"states": ["defect deep in A", "wall 6.4 Å below the defect", "top of band 1", "wall 1.3 Å below the defect", "top of band 2", "wall 3.7 Å above the defect", "top of band 3", "wall 8.8 Å above the defect", "defect deep in B"], "energies_eV": {"r²SCAN+rVV10": [0.0, -0.097, -0.037, -0.105, -0.072, -0.165, 0.07, -0.017, 0.0], "r²SCAN": [0.0, -0.093, -0.066, -0.133, -0.129, -0.191, 0.019, -0.027, -0.002], "PBEsol": [0.0, -0.086, -0.021, -0.09, -0.048, -0.135, 0.084, -0.009, 0.0], "LDA": [0.0, -0.092, 0.036, -0.039, 0.053, -0.091, 0.175, 0.005, 0.001], "HSE06": [0.0, -0.091, -0.079, -0.141, -0.161, -0.225, -0.007, -0.035, -0.003]}}, "in_r²SCAN+rVV10": {"clean_wall_energy_mJ_per_m2": 309, "single_domain": {"lattice_Å": {"a": 5.271, "b": 5.06, "c": 5.083}, "change_of_polarisation_as_the_wall_passes_by_Berry_phases_µC_per_cm2": 107.4}, "deep_in_A": {"Ti in place of Zr": {"distances_to_the_nearest_counter_ions_Å": [1.86, 2.02, 2.03, 2.05, 2.06, 2.22, 2.36, 3.31], "Bader_charge": 2.36}, "furthest_move_of_a_host_atom": "O, by 0.17 Å"}, "deep_in_B": {"Ti in place of Zr": {"distances_to_the_nearest_counter_ions_Å": [1.86, 2.01, 2.03, 2.05, 2.06, 2.22, 2.37, 3.31], "Bader_charge": 2.36}, "furthest_move_of_a_host_atom": "O, by 0.17 Å"}, "at_the_lowest_of_the_wall's_places": {"Ti in place of Zr": {"distances_to_the_nearest_counter_ions_Å": [1.87, 1.93, 1.96, 1.98, 2.09, 2.18, 2.85, 3.17], "Bader_charge": 2.36}, "furthest_move_of_a_host_atom": "O, by 0.35 Å"}}, "from_the_last_filled_level_to_the_first_empty_one_on_the_k-mesh_deep_in_A_deep_in_B_and_at_the_lowest_place_eV": {"r²SCAN+rVV10": [3.47, 3.47, 3.78], "HSE06": [4.75, 4.75, 5.06], "with_the_walls_and_no_defect": {"r²SCAN+rVV10": 4.56, "HSE06": 5.69}}, "structure_in_r²SCAN+rVV10": {"about": "The atoms within 3.9 Å of the defect at the lowest of the wall's places, in Å from it.", "atoms": ["Ti 0.000 0.000 0.000", "O -0.847 0.951 -1.367", "O 1.596 -0.504 -0.965", "O 1.012 1.277 1.088", "O -1.365 -0.691 1.250", "O -0.833 -1.671 -0.941", "O 1.114 -1.311 1.344", "O -1.549 1.909 1.449", "O 1.705 2.143 -1.599", "Zr 2.446 -2.288 0.113", "Zr 2.260 0.324 2.502", "Zr -2.622 -2.237 0.058", "Zr -0.209 -2.368 2.548", "Zr 2.438 0.377 -2.603", "O -3.459 -0.516 -0.975", "Zr -0.090 -2.558 -2.592", "Zr -2.626 0.370 -2.571", "Zr -2.693 0.311 2.534", "Zr -0.075 2.733 -2.547", "O -0.903 3.599 -0.936"]}, "run_times": ["r²SCAN+rVV10 relaxation of the unit cell in our DFT code, with starts or steps proposed by the learned potential PET-MAD, and its Berry phases (12 atoms): 42 s on 8 vCPUs (AMD EPYC).", "r²SCAN+rVV10 relaxations and elastic bands of a clean wall in our DFT code, with starts or steps proposed by the learned potential PET-MAD and a rough term for long-range fields (132 atoms): 6,799 s on 16 vCPUs (Intel Xeon).", "r²SCAN+rVV10 single points in our DFT code, with a search for lower electronic states, 3 runs (132 to 264 atoms): 1,105 to 4,452 s each on 16 vCPUs (Intel Xeon, Intel Xeon 6975P-C).", "r²SCAN+rVV10 relaxations and elastic bands of the clean wall in the defect's cell, in our DFT code, with starts or steps proposed by the learned potential PET-MAD (264 atoms): 3,686 s on 32 vCPUs (Intel Xeon).", "r²SCAN+rVV10 relaxations of the defect with the wall at one place, in our DFT code, with starts or steps proposed by the learned potential PET-MAD, 6 runs (264 atoms): 358 to 1,352 s each on 16 vCPUs (AMD EPYC, Intel Xeon).", "r²SCAN+rVV10 relaxations in our DFT code, where the defect's forms at the wall's places differed, from each other's (264 atoms): 1,387 s on 16 vCPUs (AMD EPYC).", "a search by the learned potential PET-MAD for forms of the defect with one anion moved far, and r²SCAN+rVV10 relaxations in our DFT code of any low ones, 6 runs: 31 to 474 s each on 16 vCPUs (Intel Xeon).", "r²SCAN+rVV10 elastic bands of one step of the wall, in our DFT code, with starts or steps proposed by the learned potential PET-MAD, 3 runs (264 atoms): 3,877 to 6,118 s each on 16 vCPUs (Intel Xeon).", "r²SCAN relaxation of the unit cell in our DFT code, with starts or steps proposed by the learned potential PET-MAD, and its Berry phases (12 atoms): 49 s on 8 vCPUs (AMD EPYC).", "r²SCAN single points in our DFT code, with a search for lower electronic states, 2 runs (264 atoms): 2,445 to 3,830 s each on 16 vCPUs (Intel Xeon).", "PBEsol relaxation of the unit cell in our DFT code, with starts or steps proposed by the learned potential PET-MAD, and its Berry phases (12 atoms): 51 s on 8 vCPUs (AMD EPYC).", "PBEsol single points in our DFT code, with a search for lower electronic states, 2 runs (264 atoms): 599 to 1,124 s each on 16 vCPUs (Intel Xeon).", "LDA relaxation of the unit cell in our DFT code, with starts or steps proposed by the learned potential PET-MAD, and its Berry phases (12 atoms): 42 s on 8 vCPUs (AMD EPYC).", "LDA single points in our DFT code, with a search for lower electronic states, 2 runs (264 atoms): 465 to 1,112 s each on 16 vCPUs (AMD EPYC, Intel Xeon).", "HSE06 relaxation of the unit cell in our DFT code, with starts or steps proposed by the learned potential PET-MAD (12 atoms): 51 s on 8 vCPUs (AMD EPYC).", "HSE06 single points in our DFT code, with a search for lower electronic states (264 atoms): 11,315 s on 32 vCPUs (Intel Xeon).", "HSE06 single points in our DFT code, with a search for lower electronic states (264 atoms): 277 s on one H100."]}